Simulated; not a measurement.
{"formula": "CaCePa2O8", "space_group": "I-4m2", "property": "orbital make-up of the electronic states", "method": {"name": "r²SCAN, with Löwdin's projections of the states", "program": "our DFT code", "known_error": "In our tests on 61 crystals, our DFT code and VASP agreed within 0.05 eV on a centre and 1 point on a share nine times in ten, but another choice of orbitals often changes a share by 10 to 60% of itself, and typically moves a centre by 0.1 eV, or by 0.3 for an early metal's d and 0.7 for a metal's p."}, "notes": ["Our DFT code projects the states on free atoms' orbitals, made orthogonal by Löwdin's method, and our own script averages over energy, so counts and shares are approximate.", "A shell's centre is the mean energy of the middle 80% of its filled states, over all its element's atoms, and its marks are the means around their 10% and 90% points. Its count includes its share of the bonds, so a formally empty shell has one too.", "What a shell has below the lowest energy that is counted, as in the 2s bands of N, O and F, is left out, so its count can be short.", "Energies are from the valence-band top, and states are counted down to −12 eV. A shell may have gaps between its marks, so its centre is a mean and needn't be a level. Weight in a distant band can pull a mark far out, and the centre too.", "In reality the 5f states of Pa are much changed by spin–orbit coupling and by correlation, which are left out, so their figures are only a rough guide.", "The shares of the highest filled and the lowest empty state are means over any states that are degenerate with them. Those within 0.3 eV can differ, since a flatter band nearby can outweigh that state.", "The rest of the states lies in shells that aren't named, such as most elements' outer s, or in no orbital, as between the atoms. Most metals' empty p shells aren't projected on, so their neighbours' counts and shares take in part of that weight.", "The empty d shell of Ca is projected on for the shares, and not for the counts.", "The d shells of Ca, Ce and Pa are wide enough to take in part of the neighbours' states, so their weight in the filled states can be too high.", "These states are calculated without spin–orbit coupling, which would split Ce 4f.", "The remaining notes are on the crystal's structure and ground state.", "Few compounds of Pa have been made, so a missing competing phase is likelier than usual.", "Where empty 5f levels set the gap, that in r²SCAN can be far narrower than a hybrid functional's, and we haven't tested it against measurement."], "values": {"filled_shells": {"Ce 5d": {"electrons_per_atom": 1.3, "centre_eV": -2.83, "lower_mark_eV": -3.9, "upper_mark_eV": -1.2}, "Ce 4f": {"electrons_per_atom": 0.9, "centre_eV": -1.21, "lower_mark_eV": -2.6, "upper_mark_eV": -0.4}, "Pa 6d": {"electrons_per_atom": 1.5, "centre_eV": -3.19, "lower_mark_eV": -4.0, "upper_mark_eV": -1.7}, "Pa 5f": {"electrons_per_atom": 1.5, "centre_eV": -1.59, "lower_mark_eV": -3.0, "upper_mark_eV": -0.6}, "O 2p": {"electrons_per_atom": 4.7, "centre_eV": -1.89, "lower_mark_eV": -3.6, "upper_mark_eV": -0.5}}, "shares_within_0.3_eV_of_the_valence_band_top_percent": {"O 2p": 88, "Pa 5f": 4, "Ce 4f": 3, "Ca 3d": 1, "the rest": 3}, "shares_within_0.3_eV_of_the_conduction_band_bottom_percent": {"Ce 4f": 93, "O 2p": 3, "Pa 5f": 3}, "shares_of_the_highest_filled_state_percent": {"O 2p": 91, "Ce 4f": 5, "Pa 5f": 3, "the rest": 1}, "shares_of_the_lowest_empty_state_percent": {"Ce 4f": 89, "Pa 5f": 7, "Pa 6d": 2, "O 2p": 1, "Ca 3d": 1}}, "structure": {"cell": {"a": 5.403, "c": 10.734}, "sites": [["Ca", "2a", 0, 0, 0], ["Ce", "2c", 0, 0.5, 0.25], ["Pa", "2b", 0, 0, 0.5], ["Pa", "2d", 0, 0.5, 0.75], ["O", "16j", 0.2364, 0.2453, 0.6272]], "relaxed_in": "r²SCAN", "starting_structure": "a calculated one from the Alexandria database"}, "ground_state": {"method": "r²SCAN", "program": "our DFT code", "energy_above_hull_meV_per_atom": 0, "magnetic_order": "none"}, "run_times": {"this_property": ["Our DFT code, r²SCAN single point with density of states, 2 runs (12 atoms, 5×5×5 k-mesh, 12×12×12 k-mesh for the density of states): 20 to 32 s each on 16 vCPUs (Intel Xeon).", "Of these, the runs added for the analysis of the shells (methods run: r²SCAN) used 5.3 vCPU-minutes.", "Of these, the runs added for the analysis of the band edges (methods run: r²SCAN) used 8.5 vCPU-minutes.", "A calculation may also rest on runs that weren't added for it."]}}